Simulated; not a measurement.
{"formula": "Y2NiCoO6", "space_group": "P2_1/c", "property": "Bader charges", "method": {"name": "r²SCAN+U (U = 2.4 eV on Ni and 2.3 eV on Co), with Bader's analysis of the density", "program": "our DFT code", "known_error": "In our tests on over 100 crystals, our DFT code's and VASP's mean charges of an element differed by 0.01 e in the median, and by about 0.3 e at most, in perchlorates, where our DFT code's match a calculation with all the electrons."}, "notes": ["A Bader charge is not an oxidation state: in a salt it's usually smaller, and in an alloy it also counts how the atoms share the space.", "Our own script averages the atoms' charges, and gives any maximum of the density on a bond between two like atoms of a non-metal or metalloid to those atoms.", "The remaining notes are on the crystal's structure and ground state.", "In our tests on oxides, the gap in r²SCAN with a U missed measured ones by 0.5 eV on average, and was about as often too wide as too narrow.", "r²SCAN+U can choose the wrong magnetic order, or give one to a crystal that really has none."], "caution": "The crystal's structure or ground state is in some doubt; see the notes after the results.", "structure": {"cell": {"a": 5.192, "b": 5.53, "c": 9.048, "beta": 124.8}, "sites": [["Y", "4e", 0.23, 0.0719, 0.7493], ["Ni", "2a", 0, 0, 0], ["Co", "2d", 0.5, 0, 0.5], ["O", "4e", 0.1529, 0.1886, 0.4501], ["O", "4e", 0.2617, 0.7064, 0.4465], ["O", "4e", 0.3597, 0.0315, 0.2582]], "relaxed_in": "r²SCAN+U (U = 2.4 eV on Ni and 2.3 eV on Co)", "starting_structure": "a calculated one from the Alexandria database"}, "values": {"mean_charges_e": {"Y": 2.25, "Ni": 1.34, "Co": 1.64, "O": -1.25}, "mean_basin_volumes_Å3": {"Y": 11.8, "Ni": 8.1, "Co": 6.7, "O": 11.4}}, "ground_state": {"method": "r²SCAN+U", "program": "our DFT code", "energy_above_hull_meV_per_atom": 0, "magnetic_order": "ferromagnetic"}, "notes_on_the_results": {"notes": ["The remaining notes are on the crystal's structure and ground state.", "Learned potentials relaxed some other structures of this formula and put them higher, and DFT didn't calculate them, so one may still be lower."]}, "run_times": {"this_property": ["Our DFT code, r²SCAN+U single point with Bader charges (20 atoms, 192 k-points, spin-polarised): 75 s on 16 vCPUs (AMD EPYC)."]}}